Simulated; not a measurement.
{"formula": "NiV3O8", "space_group": "P1", "property": "magnetic ordering temperature, exchange couplings and magnons", "method": {"name": "r²SCAN+U (U = 2.4 eV on Ni and 1 eV on V) fit to collinear orders' energies, with a classical Monte Carlo", "program": "The DFT code and UppASD 6.0.2", "known_error": "On oxides and fluorides with a U it was mostly too low, and came within a quarter of the measured ordering temperature for 7 of 9 in our first test but only 1 of 11 in a second, where it gave 0.1 to 2 times the measured one, and it was far too high for a ferromagnetic iodide."}, "notes": ["These values belong to the calculated collinear order, which may well not be the real one, and another order would have others.", "The couplings are from the energies of collinear orders, with the relaxed crystal held. 25 runs were made, in cells of up to 48 atoms. The k-meshes have 32 to 80 points.", "The model leaves out anisotropy, which can hold a collinear order against a small gain.", "The Curie–Weiss temperature is much rougher than an ordering temperature, and can have the wrong sign where couplings compete.", "A coupling's neighbours are the number of such pairs that an atom of its first site has, on average.", "With a U the couplings and magnons may still be too strong. Classical spins order too low, which can hide that in the temperature.", "An element's sites are numbered as they come in the structure.", "The remaining notes are on the crystal's structure and ground state.", "In our tests on oxides, the gap in r²SCAN with a U missed measured ones by 0.5 eV on average, and was about as often too wide as too narrow.", "r²SCAN+U can choose the wrong magnetic order, or give one to a crystal that really has none."], "caution": "Some of these results are doubtful; see the notes after them.", "values": {"curie_temperature_K": null, "mean_field_temperature_K": null, "curie_weiss_temperature_K": 3.5, "model_keeps_the_order": false, "magnon_bandwidth_meV": null, "mean_spins_with_what_they_induce_μB": {"Ni": 2.0, "V1": 1.0}, "chief_couplings": [{"pair": "Ni–V1", "distance_Å": 3.06, "neighbours": 1, "J_meV": 1.18}, {"pair": "Ni–V1", "distance_Å": 3.08, "neighbours": 1, "J_meV": 1.1}, {"pair": "Ni–V1", "distance_Å": 4.61, "neighbours": 1, "J_meV": 0.2}, {"pair": "Ni–V1", "distance_Å": 4.63, "neighbours": 1, "J_meV": -0.3}, {"pair": "Ni–V1", "distance_Å": 5.32, "neighbours": 1, "J_meV": 1.2}, {"pair": "Ni–V1", "distance_Å": 6.13, "neighbours": 1, "J_meV": 0.25}, {"pair": "Ni–Ni", "distance_Å": 3.8, "neighbours": 2, "J_meV": -2.33}, {"pair": "Ni–Ni", "distance_Å": 6.26, "neighbours": 2, "J_meV": 0.2}, {"pair": "V1–V1", "distance_Å": 3.8, "neighbours": 2, "J_meV": 1.81}, {"pair": "V1–V1", "distance_Å": 6.26, "neighbours": 4, "J_meV": 0.87}]}, "structure": {"cell": {"a": 3.796, "b": 6.261, "c": 6.298, "alpha": 74.3, "beta": 89.87, "gamma": 72.44}, "sites": [["Ni", "1a", 0, 0, 0], ["V", "1a", 0.5795, 0.828, 0.396], ["V", "1a", 0.7534, 0.6079, 0.9815], ["V", "1a", 0.8797, 0.2129, 0.4138], ["O", "1a", 0.0441, 0.9005, 0.3517], ["O", "1a", 0.1702, 0.6491, 0.9855], ["O", "1a", 0.4182, 0.1525, 0.3794], ["O", "1a", 0.5441, 0.9052, 0.0588], ["O", "1a", 0.6432, 0.7034, 0.6805], ["O", "1a", 0.7376, 0.5183, 0.3314], ["O", "1a", 0.8484, 0.3159, 0.0434], ["O", "1a", 0.9219, 0.142, 0.6801]], "relaxed_in": "r²SCAN+U (U = 2.4 eV on Ni and 1 eV on V)", "starting_structure": "a calculated one from the Alexandria database"}, "ground_state": {"method": "r²SCAN+U", "program": "dft", "energy_above_hull_meV_per_atom": 51, "magnetic_order": "ferromagnetic", "kind_of_order_is_decided_in_this_method": false}, "notes_on_the_results": {"notes": ["They are fitted to E = −Σ J e·e over pairs of unit vectors, so a positive J favours parallel spins. There are 16 couplings, out to 6.3 Å, which take in those of longer bonds. Of the couplings, 5 are too small to tell from none, and taken as none. The fit misses the energies by 0.12 meV per spin, where those energies span 6.1 meV per spin. So large a misfit could hide weak couplings that matter, so the results are rough. One of the orders lies 0.60 meV per spin below the calculated order.", "All of one atom's couplings add up to: Ni −0.64, V1 +10.7 meV.", "Cooled in UppASD, the model ends in a spiral or canted state, 0.88 meV per spin below this order. That gain is 26.0% of the cooled state's energy. In that state the Ni–V1 pairs at 3.06 Å that are parallel in this order have a mean cosine of +0.33, and the Ni–Ni pairs at 3.80 Å that are parallel in this order have a mean cosine of −0.70.", "In a classical Monte Carlo (UppASD) the cooled state orders at 19 K, against 32 K in mean field. Since that state isn't the collinear order that was calculated, neither of its temperatures is given as a value.", "With the same couplings, quantum spins that all had one S would have mean-field and Curie–Weiss temperatures (S + 1)/S times as large as these classical ones. But the model's moments differ in size, and if the real spins do too, no such factor holds.", "The remaining notes are on the crystal's structure and ground state.", "The crystal's relaxation began in space group Cm with 12 atoms in the primitive cell, and didn't keep that symmetry.", "The magnetic order is undecided, since the lowest states are too close to rank with confidence."]}, "run_times": {"this_property": ["r²SCAN+U single point, 25 runs (spin-polarised): from 29 s (24 atoms, 80 k-points) to 1.8 min (48 atoms, 48 k-points) on 16 vCPUs (AMD EPYC), summing to 27 min.", "UppASD, classical Heisenberg Monte Carlo temperature scan with the model's ground state (4 spins and 22 couplings per cell, supercells of some thousands of spins): 33 s on 16 vCPUs (AMD EPYC).", "Together these used 7.4 vCPU-hours."]}}